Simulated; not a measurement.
{"formula": "Ta6Mo5Zn", "space_group": "Immm", "property": "plasma frequency and Fermi velocity", "method": {"name": "r²SCAN", "program": "The DFT code and BoltzTraP2 26.3.1", "known_error": "In our tests on 28 metals, its plasma frequencies missed the measured ones by 13% in the median and were mostly too high, most of all in the magnets Fe and FeSn, at 1.7 and 2.6 times the measured."}, "notes": ["BoltzTraP2 interpolated the bands from 454 irreducible k-points. The sums over the Fermi surface are at 300 K, without spin–orbit coupling. The plasma frequency is Drude's, unscreened. All electrons are taken to have one mean free path λ, which isn't calculated. Correlations that make electrons heavier are left out."], "values": {"plasma_frequency_eV": 4.27, "rms_fermi_velocity_1e5_m_per_s": 4.2, "resistivity_times_mean_free_path_1e-16_ohm_m2": 12.6, "lowest_plasma_frequency_eV": 3.81, "highest_plasma_frequency_eV": 4.52, "resistivity_times_mean_free_path_along_best_axis_1e-16_ohm_m2": 10.8, "resistivity_times_mean_free_path_along_worst_axis_1e-16_ohm_m2": 15.3}, "structure": {"cell": {"a": 4.516, "b": 6.444, "c": 13.664}, "sites": [["Ta", "4g", 0, 0.2416, 0], ["Ta", "8l", 0, 0.2527, 0.3319], ["Mo", "2b", 0, 0.5, 0.5], ["Mo", "4i", 0, 0, 0.1676], ["Mo", "4j", 0.5, 0, 0.3391], ["Zn", "2c", 0.5, 0.5, 0]], "relaxed_in": "r²SCAN", "starting_structure": "a calculated one from the Alexandria database"}, "ground_state": {"method": "r²SCAN", "program": "dft", "energy_above_hull_meV_per_atom": 44, "magnetic_order": "none"}, "notes_on_the_results": {"notes": ["The plasma frequency is 4.52 eV along b, 4.44 along c and 3.81 along a, with a root mean square of 4.27. On their own k-mesh, these sums have 0.66 states per eV and atom at the Fermi level.", "The resistivity times λ is 10.8 × 10⁻¹⁶ Ω m² along b, 12.7 along c and 15.3 along a, with a harmonic mean of 12.6."]}, "run_times": {"this_property": ["r²SCAN single point with band energies, 5 runs (12 atoms, 240 k-points): from 13 s (bands at 77 k-points) to 24 s (bands at 320 k-points) on 16 vCPUs (AMD EPYC), summing to 94 s.", "BoltzTraP2, band interpolation and Boltzmann transport, 3 runs (12 atoms): from 4 s (9 bands, 77 irreducible k-points) to 8 s (9 bands, 454 irreducible k-points) on 4 vCPUs (Intel Xeon), summing to 17 s.", "Together these used 26 vCPU-minutes."]}}